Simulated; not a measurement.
{"formula": "LaBr2F", "space_group": "P6_3/mmc", "property": "Bader charges", "method": {"name": "r²SCAN+rVV10, with Bader's analysis of the density", "program": "our DFT code", "known_error": "In our tests on over 100 crystals, our DFT code's and VASP's mean charges of an element differed by 0.01 e in the median, and by about 0.3 e at most, in perchlorates, where our DFT code's match a calculation with all the electrons."}, "notes": ["A Bader charge is not an oxidation state: in a salt it's usually smaller, and in an alloy it also counts how the atoms share the space.", "Our own script averages the atoms' charges, and gives any maximum of the density on a bond between two like atoms of a non-metal or metalloid to those atoms.", "The remaining notes are on the crystal's structure and ground state.", "The gap of a halide in r²SCAN+rVV10 is typically 25 to 35% too narrow, by our tests."], "structure": {"cell": {"a": 4.202, "c": 13.969}, "sites": [["La", "2b", 0, 0, 0.25], ["Br", "4f", "1/3", "2/3", 0.6094], ["F", "2c", "1/3", "2/3", 0.25]], "relaxed_in": "r²SCAN+rVV10", "starting_structure": "a calculated one, made by putting other elements into a structure from the Materials Project or the Crystallography Open Database and relaxing it with the learned potential PET-OMat"}, "values": {"mean_charges_e": {"La": 2.16, "Br": -0.67, "F": -0.82}, "mean_basin_volumes_Å3": {"La": 19.4, "Br": 37.4, "F": 12.0}}, "ground_state": {"method": "r²SCAN+rVV10", "program": "our DFT code", "energy_above_hull_meV_per_atom": 3, "magnetic_order": "none"}, "run_times": {"this_property": ["Our DFT code, r²SCAN+rVV10 single point with Bader charges (8 atoms, 243 k-points): 15 s on 4 vCPUs (Intel Xeon)."]}}